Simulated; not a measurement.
{"formula": "CsFeH3CP2O10", "space_group": "P2_1/c", "property": "relaxed structure and formation energy", "method": {"name": "r²SCAN+U+rVV10 (U = 2.5 eV on Fe)", "program": "dft", "known_error": "On molecular and organic crystals with hydrogen in our tests, none with a Hubbard U, it put 14 formation energies 0.1 eV per atom below their measured enthalpies, and made volumes 5% too small, on average. Its competing phases and elements may have used any of our builds. Put on one zero, their energies agreed within 0.13 meV per atom in nine of ten, but about one magnetic run in fifty ended in another state."}, "notes": ["The hull is built from a list of measured and predicted phases of these elements, in the same method. Most of those were relaxed by a learned potential and then loosely by DFT, which in a few left the potential's cell as it was.", "The energies of the metals with a U, and of O₂, F₂ and Cl₂, each have a shift that is fitted to measured formation enthalpies.", "A label such as H1 counts that element's sites, in the structure's order.", "Our list of phases has no other structure of this formula, so none was compared.", "In our tests on oxides, the gap in r²SCAN with a U missed measured ones by 0.5 eV on average, and was about as often too wide as too narrow.", "r²SCAN+U+rVV10 can choose the wrong magnetic order, or give one to a crystal that really has none."], "structure": {"cell": {"a": 7.948, "b": 10.256, "c": 12.721, "beta": 117.86}, "sites": [["Cs", "4e", 0.1216, 0.1831, 0.1606], ["Fe", "4e", 0.4503, 0.7355, 0.9972], ["H", "4e", 0.0794, 0.7128, 0.1381], ["H", "4e", 0.1509, -0.0053, 0.6077], ["H", "4e", 0.477, 0.022, 0.706], ["C", "4e", 0.3911, 0.0095, 0.9705], ["P", "4e", 0.2066, 0.0219, 0.4551], ["P", "4e", 0.3618, 0.695, 0.7187], ["O", "4e", 0.0043, 0.0704, 0.3761], ["O", "4e", 0.1399, 0.6986, 0.6469], ["O", "4e", 0.222, 0.6227, 0.9317], ["O", "4e", 0.252, 0.0386, 0.5908], ["O", "4e", 0.2927, 0.5914, 0.4549], ["O", "4e", 0.3305, 0.1235, 0.9431], ["O", "4e", 0.3526, 0.1034, 0.4398], ["O", "4e", 0.3978, 0.5435, 0.7264], ["O", "4e", 0.441, 0.7449, 0.341], ["O", "4e", 0.4557, 0.7388, 0.1533]], "relaxed_in": "r²SCAN+U+rVV10 (U = 2.5 eV on Fe)", "before_relaxation": {"source": "a measured one from the Crystallography Open Database", "space_group": "P2_1/c", "cell": {"a": 8.004, "b": 10.292, "c": 12.738, "beta": 117.65}, "sites": [["Cs", "4e", 0.1203, 0.1812, 0.1586], ["Fe", "4e", 0.4528, 0.735, 0.9962], ["H", "4e", 0.1001, 0.7157, 0.1415], ["H", "4e", 0.165, 0.1007, 0.5754], ["H", "4e", 0.4805, 0.0164, 0.7132], ["C", "4e", 0.3917, 0.0089, 0.9709], ["P", "4e", 0.2117, 0.0217, 0.4594], ["P", "4e", 0.3682, 0.6928, 0.7192], ["O", "4e", 0.0094, 0.0683, 0.3746], ["O", "4e", 0.1482, 0.6952, 0.6472], ["O", "4e", 0.23, 0.6216, 0.934], ["O", "4e", 0.2465, 0.0365, 0.5904], ["O", "4e", 0.2958, 0.5925, 0.4531], ["O", "4e", 0.3316, 0.1218, 0.9473], ["O", "4e", 0.3496, 0.1066, 0.4408], ["O", "4e", 0.4035, 0.5433, 0.7269], ["O", "4e", 0.4417, 0.7457, 0.3392], ["O", "4e", 0.4593, 0.7433, 0.1526]]}}, "values": {"formation_energy_eV_per_atom": -1.904, "energy_above_hull_meV_per_atom": 13, "band_gap_eV": 3.04, "gap_is_direct": true, "least_direct_gap_eV": 3.04, "density_g_per_cm3": 3.08, "volume_Å3_per_atom": 12.73, "magnetic_order": "antiferromagnetic", "kind_of_order_is_decided_in_this_method": true, "net_moment_μB_per_formula_unit": 0.0, "dimensions_of_bonding": 3, "is_polar": false, "nearest_neighbours_Å": {"H–O": 0.99, "C–O": 1.25, "P–O": 1.51, "Fe–O": 1.94, "Cs–O": 3.03}, "neighbours": {"Cs": "12 O at 3.03 to 3.92 Å [3 more O at 4.07 to 4.15 Å]", "Fe": "6 O at 1.94 to 2.11 Å [FeO₆ octahedron, angles 79 to 100°]", "H1 and H3": "1 O at 0.99 to 1.01 Å, facing 1 O at 1.58 to 1.71 Å (O–H···O 161 to 177°)", "H2": "1 O at 1.03 Å, facing 1 O at 1.50 Å (O–H···O 176°)", "C": "2 O at 1.25 and 1.26 Å (127° apart) and 1 C at 1.54 Å", "P1 and P2": "4 O at 1.51 to 1.60 Å", "O1": "1 H at 1.50 Å (bonded to another atom), 1 P at 1.53 Å and 1 Cs at 3.48 Å", "O2": "1 H at 1.01 Å, 1 P at 1.56 Å and 2 Cs at 3.47 and 3.92 Å", "O3, O7 and O10": "1 P at 1.51 to 1.53 Å, 1 Fe at 1.94 to 1.98 Å (P–O–Fe 129 to 148°) and 1 Cs at 3.13 to 3.25 Å", "O4 and O8": "1 H at 0.99 to 1.03 Å, 1 P at 1.58 to 1.60 Å and 1 Cs at 3.03 to 3.30 Å", "O5": "1 C at 1.26 Å, 1 Fe at 2.09 Å (C–O–Fe 114°) and 1 Cs at 3.06 Å", "O6": "1 C at 1.25 Å, 1 Fe at 2.11 Å (C–O–Fe 113°) and 2 Cs at 3.75 and 3.88 Å", "O9": "1 P at 1.51 Å, 1 Fe at 1.96 Å (P–O–Fe 143°) and 1 Cs at 3.54 Å"}, "shortest_distances_of_other_pairs_Å": {"Cs–P": 3.85, "Cs–C": 4.12}, "lowest_mixture_of_other_formulas": [{"formula": "Cs(H3PO4)(H2PO4)", "space_group": "P2_1/c", "share_of_atoms": 0.533, "formation_energy_eV_per_atom": -1.864, "structure_is_from": "the Materials Project"}, {"formula": "CsFeP2O7", "space_group": "P2_1/c", "share_of_atoms": 0.244, "formation_energy_eV_per_atom": -2.391, "structure_is_from": "the Materials Project"}, {"formula": "FeCO3", "space_group": "C2/c", "share_of_atoms": 0.167, "formation_energy_eV_per_atom": -1.604, "structure_is_from": "the Materials Project"}, {"formula": "CO2", "space_group": "Pa-3", "share_of_atoms": 0.05, "formation_energy_eV_per_atom": -1.419, "structure_is_from": "the Materials Project"}, {"formula": "C", "share_of_atoms": 0.006}], "energy_above_that_mixture_meV_per_atom": 13}, "measured": ["The calculation began from the structure of COD 4331913 (Sheu et al., Inorganic Chemistry, 2006, doi:10.1021/ic0518475).", "Measured: volume 12.91 Å³/atom (295 K, diffraction)."], "notes_on_the_results": {"notes": ["DFT reaches this structure both by itself and after a learned potential has taken the relaxation's first steps. No distortion of lower symmetry was looked for, except any that an order of spins or orbitals brings, so the crystal may be unstable against one.", "Its formula gives only the ratio of its atoms. Judged by their distances, some form C2O4 groups.", "Through its 6 O, Fe shares corners with 4 P. Through its 4 O, each P shares corners with 2 Fe. That count leaves out Cs and C.", "The formation energy is relative to bcc Cs, Fe's fitted energy, H₂ molecules, graphite, black P (measured enthalpies usually start from red P or else from white P, which lies higher) and O₂'s fitted energy.", "The relaxed crystal is itself among the listed phases, one from the Materials Project, and the Materials Project or the COD lists a sample in its space group.", "Occupations of the d shells' natural orbitals, out of 1 for each spin, with U = 2.5 eV on Fe: Fe, majority 1.00 × 2, 0.99 × 3 and minority 0.23, 0.22, 0.09 × 2, 0.08.", "The band gap is direct, at the zone-boundary point k = (0.5, 0, −0.5). The conduction bands are as low at the zone-boundary point k = (0.5, 0, 0), to within 0.01 eV. Here k is in the reciprocal axes of the conventional cell."]}, "run_times": {"relaxation_and_ground_state": ["The learned potential PET-OMat, first guess at the structure, which DFT may not use (72 atoms): 14 s on 4 vCPUs (Intel Xeon).", "r²SCAN+U+rVV10 single point, 21 runs: from 13 s (72 atoms, 12 k-points, light settings) to 70 s (72 atoms, 40 k-points, spin-polarised) on 16 vCPUs (AMD EPYC), summing to 10 min.", "r²SCAN+U+rVV10 relaxation, 2 runs (72 atoms, 12 k-points, spin-polarised): 51 s (8 steps) and 73 s (12 steps) on 16 vCPUs (AMD EPYC).", "r²SCAN+U+rVV10 single point with band energies, 3 runs (72 atoms, 40 k-points, spin-polarised): from 76 s (bands at 8 k-points) to 2.8 min (bands at 56 k-points) on 16 vCPUs (AMD EPYC), summing to 6.7 min.", "Together these used 5.1 vCPU-hours."]}}